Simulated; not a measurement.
{"formula": "La3RuI3", "space_group": "P2_1/m", "property": "electric field gradients and quadrupole couplings", "method": {"name": "r²SCAN+rVV10", "program": "dft", "known_error": "These runs use's own PAW data, which differ from the ground state's."}, "notes": ["The gradients are for atoms at rest. Vzz is the tensor's principal value of largest size. A coupling is the size of eQVzz/h, for the isotope's tabulated quadrupole moment Q (Stone, IAEA, INDC(NDS)-0833, 2021). A site's number counts its element's sites in the structure's order.", "Spin–orbit coupling is left out, which can move the gradients at and beside I. In our tests it moved some heavy elements' by next to nothing, and Bi's in Bi₂Se₃ by over half.", "At La1, La2, La3 and Ru, a coarser mesh of k-points may change the gradient by up to a quarter, or by 0.04 × 10²¹ V/m² where it is small."], "caution": "Some of these results are doubtful; see the notes after them.", "values": {"sites": {"La1": {"Vzz_1e21_V_per_m2": 2.22, "asymmetry": 0.9, "isotope": "139La", "quadrupole_coupling_size_MHz": 11.0, "highest_NQR_line_MHz": 2.16}, "La2": {"Vzz_1e21_V_per_m2": 9.08, "asymmetry": 0.43, "isotope": "139La", "quadrupole_coupling_size_MHz": 45.2, "highest_NQR_line_MHz": 9.51}, "La3": {"Vzz_1e21_V_per_m2": -3.23, "asymmetry": 0.67, "isotope": "139La", "quadrupole_coupling_size_MHz": 16.1, "highest_NQR_line_MHz": 3.29}, "Ru": {"Vzz_1e21_V_per_m2": 14.1, "asymmetry": 0.36, "isotope": "101Ru", "quadrupole_coupling_size_MHz": 157, "highest_NQR_line_MHz": 46.1}, "I1": {"Vzz_1e21_V_per_m2": 6.59, "asymmetry": 0.48, "Vzz_axis": "at 56° to its shortest bond (to La)", "isotope": "127I", "quadrupole_coupling_size_MHz": 110, "highest_NQR_line_MHz": 31.6}, "I2": {"Vzz_1e21_V_per_m2": -6.33, "asymmetry": 0.84, "Vzz_axis": "at 32° to its shortest bond (to La)", "isotope": "127I", "quadrupole_coupling_size_MHz": 105, "highest_NQR_line_MHz": 28.6}, "I3": {"Vzz_1e21_V_per_m2": 6.16, "asymmetry": 0.37, "Vzz_axis": "at 62° to its shortest bond (to La)", "isotope": "127I", "quadrupole_coupling_size_MHz": 103, "highest_NQR_line_MHz": 30.0}}}, "structure": {"cell": {"a": 9.445, "b": 4.363, "c": 12.378, "beta": 93.4}, "sites": [["La", "2e", 0.0977, 0.25, 0.396], ["La", "2e", 0.1185, 0.25, 0.8334], ["La", "2e", 0.6792, 0.25, 0.3762], ["Ru", "2e", 0.1164, 0.25, 0.6336], ["I", "2e", 0.1376, 0.25, 0.12], ["I", "2e", 0.6091, 0.25, 0.6385], ["I", "2e", 0.6257, 0.25, 0.114]], "relaxed_in": "r²SCAN+rVV10", "starting_structure": "a measured one from the Crystallography Open Database"}, "ground_state": {"method": "r²SCAN+rVV10", "program": "dft", "energy_above_hull_meV_per_atom": 0, "magnetic_order": "none"}, "notes_on_the_results": {"notes": ["By Löwdin's projections in the DFT code, I1's p orbital along the axis of Vzz holds 1.72 electrons, and the two across it 1.79 each on average; I2's p orbital along the axis of Vzz holds 1.80 electrons, and the two across it 1.75 each on average; I3's p orbital along the axis of Vzz holds 1.74 electrons, and the two across it 1.77 each on average. These counts move charge from anions to cations, so they compare only between sites with like neighbours, and to about 0.03 electron. In our tests an imbalance of under 0.2 electron followed the gradient poorly.", "Where the asymmetry is near 1, Vzz's sign and axis say little.", "The remaining notes are on the crystal's structure and ground state.", "Learned potentials relaxed some other structures of this formula and put them higher, and DFT didn't calculate them, so one may still be lower.", "The ground state's bands, in r²SCAN+rVV10, touch or overlap only slightly, and that functional can close a real gap."]}, "run_times": {"this_property": ["r²SCAN+rVV10 single point with electric field gradients (14 atoms, 378 k-points): 55 s on 16 vCPUs (Intel Xeon).", "r²SCAN+rVV10 single point with electric field gradients on a coarser k-mesh as a check (14 atoms, 168 k-points): 60 s on 4 vCPUs (Intel Xeon).", "r²SCAN+rVV10 single point (14 atoms, 72 k-points): 30 s on 16 vCPUs (AMD EPYC).", "Together these used 27 vCPU-minutes."]}}